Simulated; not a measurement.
{"formula": "BaLaBi", "space_group": "I4/mmm", "property": "relaxed structure and formation energy", "method": {"name": "r²SCAN+rVV10", "program": "our DFT code"}, "notes": ["A learned potential took the relaxation's first steps, and DFT finished it. No distortion of lower symmetry was looked for, except any that an order of spins or orbitals brings, so the crystal may be unstable against one.", "The values with spin–orbit coupling rest on a further run, with no atom moved and the spins started along c. All the others leave it out. In our tests on six compounds, our DFT code and VASP differed by 0.01 eV per atom on average in the coupling's effect on the formation energy.", "The hull is built from a list of measured and predicted phases of these elements, in the same method. Most of those were relaxed by a learned potential and then loosely by DFT, which in a few left the potential's cell as it was.", "Without spin–orbit coupling, which lowers free atoms of Tl, Pb, Bi and Po, the cohesive energy is too high.", "The states at the Fermi level are averaged over about 0.1 eV.", "Our list of phases has no other structure of this formula, so none was compared.", "r²SCAN+rVV10 can give a metal moments that are too large, or that the real one lacks, and can choose the wrong order."], "caution": "Some of these results are doubtful; see the notes after them.", "values": {"formation_energy_eV_per_atom": -0.963, "energy_above_hull_meV_per_atom": 24, "cohesive_energy_eV_per_atom": 3.96, "band_gap_eV": 0.0, "states_at_fermi_level_per_eV_per_atom": 0.87, "unenhanced_sommerfeld_coefficient_mJ_per_K2_per_mol_of_atoms": 2.05, "density_g_per_cm3": 6.81, "volume_Å3_per_atom": 39.42, "magnetic_order": "ferromagnetic", "kind_of_order_is_decided_in_this_method": false, "net_moment_μB_per_formula_unit": 0.83, "formation_energy_with_spin_orbit_eV_per_atom": -0.946, "band_gap_with_spin_orbit_eV": 0.0, "states_at_fermi_level_with_spin_orbit_per_eV_per_atom": 0.82, "dimensions_of_bonding": 3, "is_polar": false, "nearest_neighbours_Å": {"La–Bi": 3.49, "Ba–Bi": 3.64}, "neighbours": {"Ba": "5 Bi (4 at 3.64 and 1 at 3.71 Å), 4 La at 4.21 Å and 4 Ba at 4.48 Å", "La": "4 Bi at 3.49 Å, 4 La at 3.52 Å and 4 Ba at 4.21 Å", "Bi": "4 La at 3.49 Å and 5 Ba (4 at 3.64 and 1 at 3.71 Å)"}, "lowest_mixture_of_other_formulas": [{"formula": "Ba5Bi3", "space_group": "P6_3/mcm", "share_of_atoms": 0.533, "formation_energy_eV_per_atom": -1.155, "structure_is_from": "the Materials Project"}, {"formula": "La2Bi", "space_group": "I4/mmm", "share_of_atoms": 0.4, "formation_energy_eV_per_atom": -0.93, "structure_is_from": "the Materials Project"}, {"formula": "La", "share_of_atoms": 0.067}], "energy_above_that_mixture_meV_per_atom": 24}, "structure": {"cell": {"a": 4.976, "c": 19.104}, "sites": [["Ba", "4e", 0, 0, 0.1776], ["La", "4c", 0, 0.5, 0], ["Bi", "4e", 0, 0, 0.3718]], "relaxed_in": "r²SCAN+rVV10", "before_relaxation": {"source": "a calculated one, made by putting other elements into a structure from the Materials Project or the Crystallography Open Database and relaxing it with the learned potential PET-OMat", "space_group": "I4/mmm", "cell": {"a": 5.058, "c": 19.061}, "sites": [["Ba", "4e", 0, 0, 0.1769], ["La", "4c", 0, 0.5, 0], ["Bi", "4e", 0, 0, 0.3739]]}}, "notes_on_the_results": {"notes": ["The formation energy is relative to bcc Ba, double hcp La and rhombohedral Bi.", "The relaxed crystal is itself among the listed phases, one from Alexandria.", "The magnetic order is undecided, since the lowest states are too close to rank with confidence."], "on_the_method": {"known_error": "On compounds with a large volume per atom in our tests, it missed measured formation enthalpies by 0.06 eV per atom and volumes by 1.7% on average. Its competing phases and elements may have used any of our builds. Put on one zero, their energies agreed within 0.13 meV per atom in nine of ten, but about one magnetic run in fifty ended in another state."}}, "run_times": {"relaxation_and_ground_state": ["Our DFT code, r²SCAN+rVV10 single point, 10 runs: from 8 s (6 atoms, 147 k-points, light settings) to 3.2 min (24 atoms, 72 k-points, spin-polarised, light settings) on 4 vCPUs, summing to 6.0 min.", "Our DFT code, r²SCAN+rVV10 relaxation, 3 runs (spin-polarised): from 54 s (6 atoms, 243 k-points, 6 steps) to 78 s (6 atoms, 392 k-points, 5 steps) on 4 vCPUs (Intel Xeon), summing to 3.4 min.", "Our DFT code, r²SCAN+rVV10 single point (6 atoms, 147 k-points, spin-polarised, light settings): 85 s on 4 vCPUs (Intel Xeon Platinum 8375C).", "Our DFT code, r²SCAN+rVV10 single point with band energies (6 atoms, 392 k-points, bands at 127 k-points, spin-polarised): 62 s on 4 vCPUs (Intel Xeon 6975P-C).", "Our DFT code, r²SCAN+rVV10 single point with density of states (6 atoms, 72 k-points, 576-point k-mesh for the density of states, spin-polarised): 68 s on 4 vCPUs (AMD EPYC 7R43).", "Our DFT code, r²SCAN+rVV10+SOC single point with density of states (6 atoms, 72 k-points, 576-point k-mesh for the density of states): 94 s on 4 vCPUs (Intel Xeon).", "Together these used 58 vCPU-minutes."]}}